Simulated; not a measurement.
{"formula": "Ni12PtGa3", "space_group": "P4/mmm", "property": "Bader charges", "method": {"name": "r²SCAN, with Bader's analysis of the density", "program": "our DFT code", "known_error": "In our tests on over 100 crystals, our DFT code's and VASP's mean charges of an element differed by 0.01 e in the median, and by about 0.3 e at most, in perchlorates, where our DFT code's match a calculation with all the electrons."}, "notes": ["Sites are numbered by element in the order of the structure's list, and are given only where an element's atoms differ by 0.05 e or more.", "A Bader charge is not an oxidation state: in a salt it's usually smaller, and in an alloy it also counts how the atoms share the space.", "Our own script averages the atoms' charges, and gives any maximum of the density on a bond between two like atoms of a non-metal or metalloid to those atoms.", "Electrons between the atoms, as in an electride, count as an atom's unless the density has a maximum there.", "The values leave out spin–orbit coupling.", "The remaining notes are on the crystal's structure and ground state.", "r²SCAN can give a metal moments that are too large, or that the real one lacks, and can choose the wrong order."], "values": {"mean_charges_e": {"Ni": -0.06, "Pt": -0.65, "Ga": 0.44}, "charges_of_unlike_sites_e": {"Ni1": 0.21, "Ni2": -0.14, "Ni3": -0.13, "Ni4": 0.04, "Ni5": -0.16}, "mean_basin_volumes_Å3": {"Ni": 10.9, "Pt": 16.3, "Ga": 11.1}}, "structure": {"cell": {"a": 3.569, "c": 14.187}, "sites": [["Ni", "1a", 0, 0, 0], ["Ni", "1b", 0, 0, 0.5], ["Ni", "2g", 0, 0, 0.2525], ["Ni", "4i", 0, 0.5, 0.1288], ["Ni", "4i", 0, 0.5, 0.3763], ["Pt", "1c", 0.5, 0.5, 0], ["Ga", "1d", 0.5, 0.5, 0.5], ["Ga", "2h", 0.5, 0.5, 0.2539]], "relaxed_in": "r²SCAN", "starting_structure": "a calculated one from the Alexandria database"}, "ground_state": {"method": "r²SCAN", "program": "our DFT code", "energy_above_hull_meV_per_atom": 21, "magnetic_order": "ferromagnetic"}, "run_times": {"this_property": ["Our DFT code, r²SCAN single point with Bader charges (16 atoms, 1,352 k-points, spin-polarised): 72 s on 16 vCPUs (AMD EPYC)."]}}